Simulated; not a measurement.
{"formula": "Sr2MnTaO6", "space_group": "P2_1/c", "property": "phonon spectrum", "method": {"name": "harmonic phonons by finite displacements in r²SCAN+U", "program": "The DFT code for the forces and phonopy 4.13 for the interpolation, with our own scripts for the force constants and sums", "known_error": "In our tests of r²SCAN on magnetic insulators, mostly with a U, the highest optical frequency at Γ, without any longitudinal shift, was typically 1% from the measured one and at worst 35% (17 crystals), and the entropy, which lacks the spins' part, up to 22% too low (4)."}, "notes": ["The force constants are from frozen waves at 8 distinct wavevectors, on a superlattice that is at least 10 Å across.", "Its magnetic state has less symmetry than its space group, as has any distortion that comes with it, which can split modes, and where it makes two kinds of one named point, the softer is listed.", "The LO–TO splitting is from Born charges and ε∞ found by perturbation theory with PBEsol+U, on the crystal as relaxed in PBEsol+U, with a U of 3.9 eV on Mn, so the longitudinal modes and the highest frequency are less sure than the rest.", "The sums over the modes are given whether or not the crystal survives to each temperature, and leave out anharmonicity, thermal expansion and the spins' part.", "An instability between the calculated wavevectors could be missed, as could a weak one to a uniform strain.", "The Debye temperature is that of a Debye spectrum with the same mean frequency, and can lie far from the usual one, which rests on the sound waves.", "The dispersion's lines are in the reciprocal axes of the conventional cell, and run from Γ up to the wave that doubles the primitive cell. A point with * is interpolated, which is least sure for the lowest branches, and can make a real mode imaginary. At ζ = 0 the longitudinal modes have their shift for that direction. The moments make some equivalent directions unlike. Each line is only one of those, and its indices don't say which.", "Wavevectors q are in the reciprocal axes of the conventional cell.", "The values leave out spin–orbit coupling.", "The remaining notes are on the crystal's structure and ground state.", "In our tests on oxides, the gap in r²SCAN with a U missed measured ones by 0.5 eV on average, and was about as often too wide as too narrow.", "r²SCAN+U can choose the wrong magnetic order, or give one to a crystal that really has none."], "caution": "The crystal's structure or ground state is in some doubt; see the notes after the results.", "structure": {"cell": {"a": 5.486, "b": 5.477, "c": 9.963, "beta": 123.06}, "sites": [["Sr", "4e", 0.2449, 0.0116, 0.7494], ["Mn", "2a", 0, 0, 0], ["Ta", "2d", 0.5, 0, 0.5], ["O", "4e", 0.1988, 0.2269, 0.4795], ["O", "4e", 0.2524, 0.7192, 0.4793], ["O", "4e", 0.3064, 0.0034, 0.2657]], "relaxed_in": "r²SCAN+U (U = 1.7 eV on Mn)", "starting_structure": "a calculated one from the Open Quantum Materials Database"}, "values": {"has_imaginary_modes": false, "highest_frequency_cm-1": 843, "optical_frequencies_at_gamma_cm-1": [68, 69, 88, 92, 94, 99, 106, 117, 125, 126, 128, 139, 142, 144, 146, 156, 158, 168, 173, 184, 216, 217, 238, 238, 246, 246, 264, 264, 264, 271, 282, 289, 317, 322, 345, 361, 367, 373, 380, 385, 406, 418, 428, 441, 463, 550, 554, 555, 562, 577, 582, 586, 586, 596, 718, 830, 842], "frequencies_at_zone_boundary_cm-1": {"q = (0, 0, 1/2)": [61, 61, 63, 63, 93, 93, 106, 106, 111, 111, 116, 116, 125, 125, 139, 140, 152, 152, 159, 159, 166, 166, 209, 209, 215, 215, 245, 245, 260, 260, 271, 271, 286, 287, 292, 292, 359, 359, 367, 367, 395, 395, 403, 404, 435, 435, 452, 452, 552, 552, 572, 572, 582, 582, 591, 591, 710, 710, 836, 836], "q = (1/2, 0, 0)": [69, 78, 82, 86, 93, 96, 106, 108, 109, 112, 113, 127, 134, 141, 152, 160, 165, 168, 177, 182, 184, 190, 199, 201, 202, 223, 240, 245, 247, 258, 276, 282, 294, 304, 307, 316, 348, 350, 351, 375, 381, 381, 402, 407, 434, 436, 459, 468, 483, 488, 523, 540, 604, 607, 633, 636, 767, 768, 834, 834], "q = (1/2, 1/2, 1/2)": [73, 73, 82, 82, 85, 85, 104, 104, 110, 110, 123, 123, 136, 137, 142, 142, 149, 149, 183, 183, 193, 194, 236, 237, 248, 249, 249, 250, 262, 262, 294, 295, 313, 313, 315, 315, 330, 330, 359, 359, 360, 360, 415, 415, 449, 449, 467, 467, 543, 543, 569, 569, 576, 576, 579, 580, 774, 774, 802, 802], "q = (0, 1/2, 1/2)": [79, 79, 88, 88, 98, 98, 100, 100, 113, 113, 126, 126, 142, 142, 160, 160, 163, 164, 183, 183, 188, 189, 217, 217, 221, 222, 243, 244, 247, 247, 265, 266, 300, 300, 319, 319, 351, 351, 357, 357, 390, 390, 400, 400, 426, 426, 456, 457, 493, 493, 530, 530, 605, 605, 637, 637, 766, 766, 833, 833], "q = (1/2, 0, 1/2)": [81, 81, 88, 88, 98, 98, 99, 99, 112, 112, 130, 130, 138, 138, 148, 148, 157, 157, 177, 177, 183, 183, 200, 200, 231, 231, 241, 242, 254, 254, 273, 274, 295, 295, 318, 318, 334, 334, 359, 359, 381, 381, 407, 407, 437, 437, 461, 461, 486, 486, 551, 551, 587, 587, 635, 635, 767, 767, 834, 834], "q = (0, 1/2, 0)": [86, 86, 89, 89, 98, 98, 100, 100, 116, 116, 129, 129, 143, 143, 158, 158, 162, 162, 179, 179, 180, 180, 211, 212, 225, 225, 244, 244, 267, 267, 284, 284, 291, 291, 314, 314, 316, 317, 359, 359, 396, 396, 403, 403, 424, 424, 455, 455, 494, 494, 551, 551, 585, 585, 637, 637, 766, 766, 833, 833], "q = (1/2, 1/2, 0)": [88, 88, 90, 90, 94, 94, 97, 97, 103, 103, 121, 121, 147, 147, 150, 150, 166, 166, 176, 176, 190, 190, 203, 203, 258, 258, 261, 261, 272, 273, 295, 295, 316, 316, 325, 325, 333, 333, 340, 340, 387, 387, 392, 392, 458, 458, 462, 462, 532, 532, 570, 570, 577, 577, 588, 588, 779, 779, 799, 799]}, "dispersion_cm-1": {"(ζ, 0, 0)": {"ζ = 0": [0, 0, 0, 68, 69, 88, 92, 94, 99, 106, 117, 125, 126, 127, 142, 144, 145, 151, 156, 158, 168, 173, 184, 217, 219, 238, 238, 246, 264, 264, 265, 271, 280, 289, 317, 318, 345, 361, 363, 367, 380, 385, 406, 418, 428, 429, 441, 463, 550, 555, 558, 562, 577, 582, 586, 587, 718, 736, 830, 842], "ζ = 1/4*": [53, 62, 72, 88, 92, 99, 101, 106, 117, 123, 126, 128, 128, 129, 137, 140, 146, 148, 159, 163, 176, 193, 194, 202, 219, 230, 241, 241, 257, 265, 266, 277, 279, 295, 313, 319, 351, 357, 363, 364, 378, 380, 397, 418, 431, 439, 448, 464, 508, 510, 540, 554, 592, 596, 615, 620, 746, 748, 829, 842], "ζ = 1/2": [69, 78, 82, 86, 93, 96, 106, 108, 109, 112, 113, 127, 134, 141, 152, 160, 165, 168, 177, 182, 184, 190, 199, 201, 202, 223, 240, 245, 247, 258, 276, 282, 294, 304, 307, 316, 348, 350, 351, 375, 381, 381, 402, 407, 434, 436, 459, 468, 483, 488, 523, 540, 604, 607, 633, 636, 767, 768, 834, 834]}, "(0, ζ, 0)": {"ζ = 0": [0, 0, 0, 68, 69, 88, 92, 94, 99, 107, 117, 125, 126, 135, 139, 142, 146, 149, 156, 158, 168, 173, 184, 216, 238, 238, 240, 246, 252, 264, 265, 269, 282, 289, 310, 322, 342, 345, 361, 373, 379, 385, 406, 411, 418, 434, 441, 463, 550, 554, 555, 562, 577, 582, 586, 596, 718, 746, 830, 842], "ζ = 1/4*": [51, 54, 79, 85, 93, 94, 101, 107, 109, 113, 116, 128, 136, 141, 143, 146, 151, 155, 158, 163, 174, 175, 200, 220, 230, 235, 243, 247, 251, 267, 274, 274, 293, 295, 296, 327, 335, 338, 362, 372, 374, 377, 412, 415, 418, 430, 442, 463, 514, 515, 552, 557, 582, 584, 619, 623, 740, 756, 829, 842], "ζ = 1/2": [86, 86, 89, 89, 98, 98, 100, 100, 116, 116, 129, 129, 143, 143, 158, 158, 162, 162, 179, 179, 180, 180, 211, 212, 225, 225, 244, 244, 267, 267, 284, 284, 291, 291, 314, 314, 316, 317, 359, 359, 396, 396, 403, 403, 424, 424, 455, 455, 494, 494, 551, 551, 585, 585, 637, 637, 766, 766, 833, 833]}, "(0, 0, ζ)": {"ζ = 0": [0, 0, 0, 68, 69, 88, 92, 94, 99, 106, 117, 126, 126, 127, 142, 144, 145, 156, 158, 161, 168, 173, 184, 217, 235, 238, 241, 246, 254, 264, 265, 265, 271, 287, 317, 320, 345, 361, 364, 367, 380, 384, 406, 418, 429, 435, 441, 463, 550, 555, 562, 577, 582, 586, 587, 595, 684, 718, 830, 842], "ζ = 1/4*": [35, 35, 53, 79, 81, 83, 90, 100, 104, 113, 121, 121, 127, 127, 136, 142, 144, 151, 154, 161, 170, 185, 191, 205, 226, 235, 237, 252, 256, 259, 266, 266, 281, 284, 307, 308, 353, 359, 365, 368, 387, 389, 403, 414, 431, 436, 444, 460, 550, 554, 565, 578, 579, 585, 588, 594, 694, 718, 831, 840], "ζ = 1/2": [61, 61, 63, 63, 93, 93, 106, 106, 111, 111, 116, 116, 125, 125, 139, 140, 152, 152, 159, 159, 166, 166, 209, 209, 215, 215, 245, 245, 260, 260, 271, 271, 286, 287, 292, 292, 359, 359, 367, 367, 395, 395, 403, 404, 435, 435, 452, 452, 552, 552, 572, 572, 582, 582, 591, 591, 710, 710, 836, 836]}}, "density_of_states": {"bin_width_cm-1": 50, "percent_of_modes": [0, 10, 16, 11, 9, 9, 7, 8, 6, 4, 5, 5, 3, 0, 1, 3, 3]}, "mean_frequency_cm-1": 315, "mean_frequency_by_element_cm-1": {"Sr": 128, "Mn": 288, "Ta": 184, "O": 404}, "debye_temperature_of_the_mean_frequency_K": 605, "widest_gap_cm-1": 47, "branch_groups": [{"branches": 48, "range_cm-1": [0, 469], "kinetic_energy_percent": {"O": 51, "Sr": 25, "Ta": 12, "Mn": 12}}, {"branches": 8, "range_cm-1": [483, 637], "kinetic_energy_percent": {"O": 96}}, {"branches": 2, "range_cm-1": [684, 779], "kinetic_energy_percent": {"O": 96}}, {"branches": 2, "range_cm-1": [799, 843], "kinetic_energy_percent": {"O": 98}}], "zero_point_energy_meV_per_atom": 58.6, "vibrational_free_energy_meV_per_atom": {"50 K": 58, "100 K": 56, "200 K": 45, "298 K": 26, "600 K": -71, "1000 K": -257}, "vibrational_entropy_J_per_K_mol_atoms": {"50 K": 1.6, "100 K": 6.2, "200 K": 15.3, "298 K": 22.7, "600 K": 38.0, "1000 K": 50.3}, "isochoric_heat_capacity_J_per_K_mol_atoms": {"50 K": 3.9, "100 K": 9.6, "200 K": 16.7, "298 K": 20.0, "600 K": 23.4, "1000 K": 24.4}, "isochoric_specific_heat_at_298_K_J_per_g_K": 0.395, "mean_on_site_force_constant_N_per_m": {"Sr": 101, "Mn": 316, "Ta": 500, "O": 190}, "rms_displacement_along_one_axis_at_298_K_Å": {"Sr": 0.086, "Mn": 0.061, "Ta": 0.055, "O": 0.091}, "rms_displacement_along_one_axis_at_0_K_Å": {"Sr": 0.041, "Mn": 0.036, "Ta": 0.026, "O": 0.059}, "rms_displacement_by_axis_at_298_K_Å": {"Sr": {"a": 0.084, "b": 0.086, "c": 0.086}, "Mn": {"a": 0.053, "b": 0.052, "c": 0.066}, "Ta": {"a": 0.054, "b": 0.053, "c": 0.055}, "O": {"a": 0.087, "b": 0.09, "c": 0.093}}}, "ground_state": {"method": "r²SCAN+U", "program": "dft", "energy_above_hull_meV_per_atom": 0, "magnetic_order": "antiferromagnetic"}, "notes_on_the_results": {"notes": ["The optical frequencies at Γ are without the shift of the longitudinal modes, which takes none above the highest.", "The zone's boundary is listed only where a wave doubles the cell. The softest mode there has 43% of its kinetic energy on Sr, 35% on Ta and 14% on O, and moves the atoms mostly along b. Sr moves furthest.", "The forces are those of its calculated antiferromagnetic order at 0 K.", "The remaining notes are on the crystal's structure and ground state.", "In rougher runs, whose k-points may differ, another magnetic order lies only 1.4 meV per Mn above the one that is given, and has a gap in r²SCAN+U that is about 0.8 eV wider."]}, "run_times": {"this_property": ["r²SCAN+U single point, 289 runs (spin-polarised): from 61 s (40 atoms, 128 k-points) to 5.7 min (80 atoms, 64 k-points) on 16 vCPUs, summing to 14 h.", "PBEsol+U single point, 3 runs (40 atoms, spin-polarised): from 15 s (24 k-points) to 50 s (90 k-points) on 16 vCPUs (AMD EPYC), summing to 85 s.", "PBEsol+U search for the lowest filling of the orbitals (40 atoms, 8 k-points, spin-polarised, light settings): 25 s on 4 vCPUs (AMD EPYC).", "PBEsol+U relaxation (40 atoms, 24 k-points, spin-polarised, 7 steps): 27 s on 16 vCPUs (AMD EPYC).", "PBEsol+U single point with band energies, 3 runs (40 atoms, 90 k-points, spin-polarised): from 40 s (bands at 15 k-points) to 2.1 min (bands at 155 k-points) on 16 vCPUs (AMD EPYC), summing to 3.7 min.", "PBEsol+U DFPT permittivity and Born charges with their ground state (40 atoms, 48 k-points, further k-points of its own for the field's response, spin-polarised): 4.4 min on 16 vCPUs (AMD EPYC).", "phonopy, phonon spectrum and thermal properties from given force constants (20 atoms): 9 s on 4 vCPUs (AMD EPYC).", "phonopy, phonon density of states from given force constants (20 atoms): 5 s on 4 vCPUs (AMD EPYC).", "phonopy, phonon dispersion from given force constants (20 atoms): 2 s on 4 vCPUs (AMD EPYC).", "Together these used 226 vCPU-hours."]}}